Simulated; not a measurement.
{"formula": "Pb4O2SBr2", "space_group": "C2/m", "property": "Bader charges", "method": {"name": "r²SCAN+rVV10, with Bader's analysis of the density", "program": "our DFT code", "known_error": "In our tests on over 100 crystals, our DFT code's and VASP's mean charges of an element differed by 0.01 e in the median, and by about 0.3 e at most, in perchlorates, where our DFT code's match a calculation with all the electrons."}, "notes": ["Sites are numbered by element in the order of the structure's list, and are given only where an element's atoms differ by 0.05 e or more.", "A Bader charge is not an oxidation state: in a salt it's usually smaller, and in an alloy it also counts how the atoms share the space.", "Our own script averages the atoms' charges, and gives any maximum of the density on a bond between two like atoms of a non-metal or metalloid to those atoms.", "The values leave out spin–orbit coupling.", "The remaining notes are on the crystal's structure and ground state.", "The gap in r²SCAN+rVV10 is typically 20 to 30% too narrow, by our tests.", "With spin–orbit coupling a gap in r²SCAN+rVV10 is usually too narrow, so it needn't be nearer the real one than the gap without."], "values": {"mean_charges_e": {"Pb": 1.23, "O": -1.24, "S": -1.07, "Br": -0.68}, "charges_of_unlike_sites_e": {"Pb1": 1.29, "Pb2": 1.16}, "mean_basin_volumes_Å3": {"Pb": 25.0, "O": 14.2, "S": 27.5, "Br": 35.5}}, "structure": {"cell": {"a": 15.746, "b": 4.001, "c": 7.591, "beta": 108.3}, "sites": [["Pb", "4i", 0.2102, 0, 0.1627], ["Pb", "4i", 0.4614, 0, 0.2306], ["O", "4i", 0.323, 0, 0.0249], ["S", "2a", 0, 0, 0], ["Br", "4i", 0.134, 0, 0.5638]], "relaxed_in": "r²SCAN+rVV10", "starting_structure": "a calculated one from the Alexandria database"}, "ground_state": {"method": "r²SCAN+rVV10", "program": "our DFT code", "energy_above_hull_meV_per_atom": 5, "magnetic_order": "none"}, "run_times": {"this_property": ["Our DFT code, r²SCAN+rVV10 single point with Bader charges (9 atoms, 160 k-points): 28 s on 4 vCPUs (Intel Xeon)."]}}